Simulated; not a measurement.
{"formula": "La2Ni4AlSi3", "space_group": "P-4m2", "property": "optical response and colour of a metal", "method": {"name": "r²SCAN", "program": "dft", "known_error": "In our tests on 21 metals, its reflectance near 633 nm missed the measured one by 4 percentage points in the median, but by 19 to 28 in copper, TiN and AuAl₂, and in an earlier test by 38 in VN."}, "notes": ["The spectrum is that of independent particles, without local fields or spin–orbit coupling. The free electrons' damping isn't calculated, but taken as 0.1 eV. The transitions between bands are smeared by 0.1 eV, and their lifetimes, which would smooth peaks and dips, are left out.", "A reflectance is a flat surface's at normal incidence, and the colour is that of its mirror reflection in daylight. They and ε are means over polarisations. The film is free-standing and has that mean ε, and the sunlight is AM1.5G. The sphere is far smaller than the wavelength, and a value for a range is a mean over photon energy.", "r²SCAN misplaces the f levels of La, so the transitions from or to them are unreliable.", "The lowest plasmon is taken as the first energy at which ε₁ rises through zero with an ε₂ under 2, or under 5 if that zero is sharp. The strongest peak of energy loss can lie far higher. Over 8 eV ε₁ often grazes zero, so the plasmon can be many eV wide, and another zero could have counted. Its energy hasn't been tested against measurement."], "structure": {"cell": {"a": 4.09, "c": 9.792}, "sites": [["La", "2g", 0, 0.5, 0.247], ["Ni", "1a", 0, 0, 0], ["Ni", "1b", 0.5, 0.5, 0], ["Ni", "2g", 0, 0.5, 0.6322], ["Al", "1c", 0.5, 0.5, 0.5], ["Si", "1d", 0, 0, 0.5], ["Si", "2g", 0, 0.5, 0.8803]], "relaxed_in": "r²SCAN", "starting_structure": "a calculated one from the Alexandria database"}, "values": {"unscreened_plasma_energy_of_free_electrons_eV": 3.89, "least_unscreened_plasma_energy_over_polarisations_eV": 2.41, "polarisation_of_plasmon_and_onset": "across c", "lowest_plasmon_eV": 15.06, "interband_onset_eV": null, "reflectance_percent": {"450 nm": 43, "550 nm": 47, "633 nm": 48, "650 nm": 48}, "permittivity_at_633_nm": {"ε1": 0.04, "ε2": 14}, "interband_ε2": {"0.5 eV": 89, "0.75 eV": 39, "1 eV": 23, "1.25 eV": 17, "1.5 eV": 14, "2 eV": 14, "3 eV": 11, "5 eV": 9.2}, "colour_CIELAB": {"L*": 74, "a*": 0, "b*": 4, "C*": 4}, "sunlight_absorbed_by_an_opaque_piece_percent": 43, "daylight_through_a_10_nm_film_percent": 33, "width_of_hyperbolic_range_eV": 0.0, "absorption_of_a_small_sphere_in_water_um2_per_um3": {"400 to 700 nm": 20, "700 to 1350 nm": 7.9}, "mean_interband_ε2_from_800_to_2500_nm": 30}, "ground_state": {"method": "r²SCAN", "program": "dft", "energy_above_hull_meV_per_atom": 15, "magnetic_order": "none"}, "notes_on_the_results": {"notes": ["The free electrons' plasma energy is 3.89 eV (4.4 across c and 2.4 along c). The plasmon is given for light polarised across c, where the crystal conducts best. That polarisation's ε₁ first rises through zero at 1.77 eV, but with an ε₂ of 15 that is too damped to count as a plasmon. The lowest zero that is sharp, or has little loss, is the plasmon at 15.06 eV.", "Up to 8 eV, the mean ε₂ of the transitions between bands has local peaks of 9.3 at 5.0 eV and 7.8 at 7.3 eV. For light polarised across c, the ε₂ of the transitions between bands is already over 1 at 0.3 eV, the lowest energy that is looked at, so no onset is given. A clear window, in which it stays under 1 just above the plasmon, is looked for only where the plasmon lies under 5 eV.", "At 633 nm, by axis, ε is 0.82 + 16i across c and −1.5 + 9.2i along c. Depending on the polarisation, it reflects 50% across c and 45% along c, a contrast of 5 points.", "The absorption of a small sphere of it in water has no strong, clear peak between 0.5 and 5 eV, but rises to 47 μm² per μm³ by 5 eV. The sphere's plasmon needs ε₁ near −3.5 and a small ε₂.", "From 2.11 eV to 2.88 eV, ε₁ is negative for one polarisation and positive for another, and that is the widest of several such stretches. But to count as hyperbolic it has to be larger in size than ε₂ in both, and no such range is 0.05 eV wide. Within that stretch it comes nearest at 2.36 eV, where ε is −2.5 + 14i across c and 3.5 + 9.3i along c."]}, "run_times": {"this_property": ["r²SCAN single point with independent-particle optics (10 atoms, 384 k-points, 94 empty bands): 49 min on 4 vCPUs (AMD EPYC)."]}}